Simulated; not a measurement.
{"material": "amorphous Si₂N₂O", "defect": "Ni in place of Si", "method": "These results are calculated by density functional theory, in the hybrid HSE06 unless a key names another functional. The film is modelled by 6 periodic cells, with no surface, which were chosen from 32 for a low energy, a wide gap and few dangling bonds. First the learned potential PET-MAD-S 1.6 quenched 1 from the melt at about 60 K/ps, with springs to keep hot anions from pairing; learned NEP potentials quenched 5 from the melt at about 4 K/ps and a chosen density, with springs against gas molecules, and the learned PET-MAD-S 1.6 annealed those. r²SCAN then aged each by keeping whichever of over 100 local disturbances lowered it, and r²SCAN+rVV10 relaxed it to zero stress. Plain r²SCAN then relaxed its atoms once more. Each site is a random Si atom of a cell. The film only relaxes about the defect, and isn't melted or annealed with it, so an impurity that was there during growth may be bonded otherwise. Our plane-wave PAW DFT code relaxed each charge at fixed volume and spin, first in r²SCAN (500 eV) from distorted starts and from the neighbouring charges' structures, and then in HSE06 (450 eV) from the best of those, at the k-point (¼, ¼, ¼), with Γ too for the band edges. Spin–orbit coupling and zero-point motion are left out. Charged cells have Kumagai and Oba's correction, and vertical levels that of Gake et al., both in our own code, with the film's dielectric constants from perturbation theory in r²SCAN, at Γ in one to three of its cells.", "known_error": "In our tests, mostly on vacancies, H and main-group guests in oxides and nitrides, a site's thermodynamic level in HSE06 moved by 0.05 eV in VASP at the same structures (root mean square), by 0.2 in a cell four times as large, and by 0.2 with 60% more starts, which moved a mean of six sites by 0.1. Most hardly moved, and a few by 1 eV or more. Those starts moved HSE06's vertical levels by 0.4 eV, and formation energies in both HSE06 and r²SCAN by 0.2, apart from two sites in Si₃N₄. Where we compared them, HSE06's gaps of such cells lay from about 1.5 eV under measured ones (SiO₂ and AlN) to about 1 over (Nb₂O₅), so whether a level near an edge is in a real film's gap isn't settled.", "check_against_measurements": "We found no measured level of an identified defect in an amorphous nitride. In HSE06, eleven vertical levels in amorphous oxides were 0.9 eV from measured absorption, photoemission and detrapping energies (root mean square), which misses our bar of 0.6, though an absorption also has the attraction that these leave out. The error in a change was 1.2 eV, against 2.1 for predicting none. HSE06's thermodynamic levels in two silicate glasses failed against redox potentials in melts: under 80% of pairs were in order, and changes were worse than predicting none. A melt compensates each charge and these cells don't, and the errors follow the defect's charge, by about 1 eV for each unit.", "definitions": "A level is the Fermi level at which two relaxed charges are equal in energy, whatever barrier lies between them. A vertical level keeps the atoms of its first charge, and has no attraction between electron and hole. Each method's edges are its own highest filled and lowest empty levels of the same cell with nothing added. They can be tail states, and they and the film's own traps can lie on the miscoordinated atoms that a fast quench leaves. U is the level at which a charge gains an electron less that at which it loses one. It is given only at sites where every carrier is on or beside the defect, and the spin on the Ni changes in both steps with no bond between anions made or broken, so its mean needn't be the difference of the mean levels. A carrier counts as spread if under about half of it lies in a sphere of 15 atoms' volume. So small a cell can't hold a shallow, hydrogen-like state. A state with no unpaired electron is spin-restricted. Each method has its own state of each charge, which is the lowest that it found, except that one with a spread carrier has to be 0.7 eV lower to count, and one with a carrier trapped elsewhere 0.5 eV. Charges that weren't tried can be lower, as the film itself can trap further carriers. A bond is any contact within 0.45 Å of the covalent radii's sum that no third atom bridges at over 80°. Formation energies have the Fermi level at the method's own valence edge, and exchange atoms with fcc Ni and Si. They leave out what the glass itself gained, where undoing the defect shows a gain. If the Ni held all the change, its formal valence would be the charge plus 4. An atom's spin or share is that in its Voronoi cell.", "charges_tried": ["+1", "0", "−1", "−2"], "charges_left_out_as_too_large_for_the_cell": ["−3"], "site": "2 of 6", "place_angstrom": [6.69, 1.04, 2.08], "bonds_of_the_Si_that_was_there_in_r2scan": "O at 1.61, N at 1.64, O at 1.65, N at 1.71 Å", "the_host_cells_atoms_by_number_of_bonds_in_r2scan": {"N": {"3": 44}, "O": {"2": 21, "3": 1}, "Si": {"4": 43, "5": 1}}, "structure_before_relaxing_made_from_the_r2scan_host": {"lattice_angstrom": [[11.263, -0.016, 0.034], [-0.017, 10.903, 0.056], [0.034, 0.056, 10.665]], "positions_angstrom": {"N1": [6.02, 0.72, 3.54], "N2": [8.65, 7.94, 7.77], "N3": [4.71, 7.51, 4.01], "N4": [7.74, 3.04, 8.18], "N5": [6.32, 3.41, 5.76], "N6": [2.37, 7.29, 5.45], "N7": [6.5, 10.7, 0.97], "N8": [9.62, 5.68, 1.91], "N9": [10.69, 3.6, 8.2], "N10": [6.73, 6.62, 5.93], "N11": [1.25, 10.53, 1.09], "N12": [2.36, 8.03, 0.31], "N13": [1.79, 3.39, 8.07], "N14": [4.74, 6.95, 9.86], "N15": [2.64, 7.97, 8.29], "N16": [6.69, 5.69, 8.48], "N17": [4.61, 8.49, 6.54], "N18": [7.08, 6.24, 0.83], "N19": [3.99, 10.61, 2.2], "N20": [11.16, 1.14, 9.6], "N21": [6.16, 3.87, 10.51], "N22": [10.05, 3.63, 3.53], "N23": [0.13, 8.1, 6.72], "N24": [7.45, 0.67, 6.04], "N25": [9.88, 1.01, 4.5], "N26": [3.45, 3.3, 0.99], "N27": [0.91, 2.76, 0.24], "N28": [10.05, 10.53, 7.37], "N29": [9.3, 9.41, 5.38], "N30": [0.41, 9.38, 9.29], "N31": [7.08, 8.58, 10.02], "N32": [9.05, 10.04, 9.87], "N33": [0.37, 3.45, 5.36], "N34": [3.88, 5.75, 7.33], "N35": [4.93, 4.99, 4.56], "N36": [2.87, 6.47, 2.73], "N37": [0.07, 6.18, 4.13], "N38": [4.34, 9.75, 10.13], "N39": [4.14, 2.52, 3.79], "N40": [4.3, 4.11, 8.98], "N41": [4.5, 10.82, 5.25], "N42": [9.05, 2.83, 6.14], "N43": [6.81, 9.15, 4.66], "N44": [0.33, 7.7, 1.61], "O45": [0.87, 5.58, 6.73], "O46": [2.13, 9.99, 6.81], "O47": [8.67, 4.71, 10.08], "O48": [5.34, 8.25, 1.4], "O49": [2.15, 9.01, 3.32], "O50": [10.62, 1.09, 1.84], "O51": [9.45, 7.24, 10.31], "O52": [1.65, 5.37, 0.57], "O53": [4.24, 11.06, 7.78], "O54": [6.55, 0.19, 8.98], "O55": [9.15, 7.69, 3.39], "O56": [7.66, 3.94, 2.01], "O57": [3.64, 3.22, 6.32], "O58": [5.13, 4.85, 2.14], "O59": [8.9, 5.35, 7.1], "O60": [8.79, 10.11, 2.89], "O61": [8.21, 1.54, 2.19], "O62": [2.38, 0.68, 3.57], "O63": [4.5, 1.57, 9.88], "O64": [5.68, 2.27, 1.63], "O65": [7.86, 5.13, 4.17], "O66": [1.39, 3.97, 2.74], "Si67": [9.17, 3.78, 7.54], "Si68": [4.98, 9.83, 1.1], "Si69": [5.76, 7.96, 5.31], "Si70": [3.78, 10.08, 6.59], "Si71": [7.27, 4.25, 9.29], "Si72": [7.35, 10.28, 10.2], "Si73": [10.47, 6.95, 2.75], "Si74": [2.31, 10.43, 2.49], "Si75": [4.16, 0.69, 3.67], "Si76": [7.44, 2.35, 6.53], "Si77": [3.55, 8.22, 9.74], "Si78": [7.74, 6.49, 7.34], "Si79": [1.84, 6.79, 1.35], "Si80": [8.65, 8.37, 9.45], "Si81": [8.77, 5.95, 0.44], "Si82": [2.97, 7.76, 3.92], "Si83": [6.52, 4.7, 1.21], "Si84": [4.6, 3.12, 10.29], "Si85": [6.26, 10.78, 5.0], "Si86": [4.7, 3.4, 5.12], "Si87": [1.82, 3.86, 1.15], "Si88": [3.39, 7.29, 6.86], "Si89": [8.44, 8.99, 4.02], "Si90": [8.8, 4.58, 2.96], "Si91": [10.44, 10.63, 9.03], "Si92": [3.3, 4.08, 7.65], "Si93": [0.54, 2.77, 9.19], "Si94": [9.17, 0.13, 5.87], "Si95": [4.92, 0.19, 9.16], "Si96": [4.42, 5.98, 3.3], "Si97": [4.96, 5.7, 8.7], "Si98": [6.57, 5.06, 5.15], "Si99": [0.39, 1.11, 0.57], "Si100": [9.43, 0.71, 2.86], "Si101": [6.05, 7.44, 0.16], "Si102": [0.29, 4.42, 3.88], "Si103": [0.62, 4.0, 6.96], "Si104": [0.92, 8.96, 0.34], "Si105": [0.73, 6.83, 5.68], "Si106": [1.29, 8.92, 7.8], "Si107": [9.85, 8.82, 6.84], "Si108": [4.48, 3.11, 2.29], "Si109": [10.15, 2.64, 4.91], "Ni110": [6.69, 1.04, 2.08]}}, "gap_in_hse06_ev": 4.63, "gap_in_r2scan_ev": 3.67, "levels": [{"charges": "+1/0", "above_valence_edge_in_hse06_ev": -0.04, "below_conduction_edge_in_hse06_ev": 4.67, "above_valence_edge_in_r2scan_ev": -0.52, "notes_on_hse06": ["Here it lies below the valence edge, so charge +1 is at best metastable.", "Here the spin changes on the atoms beside the Ni, and hardly on the Ni itself."]}, {"charges": "0/−1", "above_valence_edge_in_hse06_ev": 0.89, "below_conduction_edge_in_hse06_ev": 3.74, "above_valence_edge_in_r2scan_ev": 0.66}, {"charges": "−1/−2", "above_valence_edge_in_hse06_ev": 2.73, "below_conduction_edge_in_hse06_ev": 1.89, "above_valence_edge_in_r2scan_ev": 2.24, "notes_on_hse06": ["Here the spin changes on the atoms beside the Ni, and hardly on the Ni itself."]}], "vertical_levels": [{"from_charge": "+1", "to_charge": "0", "above_valence_edge_in_hse06_ev": 1.19, "below_conduction_edge_in_hse06_ev": 3.44}, {"from_charge": "0", "to_charge": "−1", "above_valence_edge_in_hse06_ev": 1.74, "below_conduction_edge_in_hse06_ev": 2.89}, {"from_charge": "−1", "to_charge": "0", "above_valence_edge_in_hse06_ev": 0.09, "below_conduction_edge_in_hse06_ev": 4.54}, {"from_charge": "−1", "to_charge": "−2", "above_valence_edge_in_hse06_ev": 3.68, "below_conduction_edge_in_hse06_ev": 0.95}, {"from_charge": "−2", "to_charge": "−1", "above_valence_edge_in_hse06_ev": 1.88, "below_conduction_edge_in_hse06_ev": 2.75}], "states_in_hse06": [{"charge": "+1", "unpaired_electrons": 5, "carriers": "on or beside the defect", "formation_energy_in_r2scan_ev": 7.15, "correction_included_in_hse06_ev": 0.32, "bonds_of_the_added_Ni": "N at 1.85, O at 1.87, N at 1.90, O at 1.95 Å", "atoms_with_most_spin": [{"atom": "Ni110", "spin": 1.84}, {"atom": "N1", "spin": 1.63, "from_the_added_atom_angstrom": 1.8, "bonds": "Si at 1.75, Ni at 1.85 Å"}, {"atom": "N7", "spin": 0.78, "from_the_added_atom_angstrom": 1.9, "bonds": "Si at 1.77, Si at 1.82, Ni at 1.90 Å"}, {"atom": "O61", "spin": 0.2, "from_the_added_atom_angstrom": 1.9, "bonds": "Si at 1.58, Ni at 1.87 Å"}], "other_minima": [{"uncorrected_energy_over_this_in_hse06_ev": 0.13, "unpaired_electrons": 1}, {"uncorrected_energy_over_this_in_hse06_ev": 0.13, "unpaired_electrons": 5, "carriers": "some trapped elsewhere in the film"}, {"uncorrected_energy_over_this_in_hse06_ev": 0.17, "unpaired_electrons": 3}, {"uncorrected_energy_over_this_in_hse06_ev": 0.28, "unpaired_electrons": 3}, {"uncorrected_energy_over_this_in_hse06_ev": 0.33, "unpaired_electrons": 5, "carriers": "some away from the defect"}], "unpaired_electrons_tried_in_either_method": [1, 3, 5], "starts": {"HSE06": 10, "r²SCAN": 32}, "largest_force_ev_per_angstrom": 0.03, "relaxed_positions_of_atoms_that_moved_over_0.15_angstrom": {"N1": [6.3, 0.69, 3.44], "N8": [9.76, 5.69, 1.84], "N10": [6.68, 6.48, 5.75], "N18": [7.14, 6.14, 0.7], "N21": [6.2, 3.7, 10.53], "N25": [10.06, 0.99, 4.57], "N26": [3.58, 3.35, 1.26], "N35": [4.81, 4.72, 4.12], "N39": [4.18, 2.31, 3.91], "N40": [4.18, 4.21, 9.15], "O47": [8.69, 4.71, 9.79], "O54": [6.53, 0.26, 9.11], "O56": [8.12, 4.02, 1.43], "O58": [5.14, 5.45, 1.81], "O61": [8.29, 1.87, 2.73], "O62": [2.18, 0.6, 3.57], "O64": [6.05, 3.26, 2.28], "O65": [7.73, 4.98, 3.77], "Si75": [3.82, 0.65, 3.77], "Si78": [7.67, 6.4, 7.24], "Si81": [8.8, 5.79, 0.37], "Si90": [8.94, 4.47, 2.74], "Si96": [4.38, 6.09, 3.07], "Si98": [6.57, 4.96, 4.87], "Si108": [4.51, 3.45, 2.7], "Ni110": [6.7, 1.48, 1.82]}}, {"charge": "0", "unpaired_electrons": 4, "carriers": "on or beside the defect", "lowest_of_the_charges_tried_at_fermi_levels": "below 0.89 eV", "formation_energy_in_r2scan_ev": 6.63, "bonds_of_the_added_Ni": "O at 1.79, N at 1.84, N at 1.85, O at 2.01 Å", "atoms_with_most_spin": [{"atom": "Ni110", "spin": 1.96}, {"atom": "N1", "spin": 0.94, "from_the_added_atom_angstrom": 1.8, "bonds": "Si at 1.73, Ni at 1.84, Si at 1.88 Å"}, {"atom": "N7", "spin": 0.49, "from_the_added_atom_angstrom": 1.8, "bonds": "Si at 1.75, Si at 1.78, Ni at 1.85 Å"}, {"atom": "O61", "spin": 0.22, "from_the_added_atom_angstrom": 1.8, "bonds": "Si at 1.59, Ni at 1.79 Å"}], "other_minima": [{"uncorrected_energy_over_this_in_hse06_ev": 0.08, "unpaired_electrons": 2}, {"uncorrected_energy_over_this_in_hse06_ev": 0.27, "unpaired_electrons": 4}], "unpaired_electrons_tried_in_either_method": [0, 2, 4], "starts": {"HSE06": 4, "r²SCAN": 26}, "largest_force_ev_per_angstrom": 0.026, "relaxed_positions_of_atoms_that_moved_over_0.15_angstrom": {"N8": [9.76, 5.7, 1.84], "N10": [6.68, 6.51, 5.75], "N18": [7.14, 6.13, 0.7], "N21": [6.2, 3.72, 10.5], "N25": [10.06, 0.99, 4.57], "N26": [3.59, 3.35, 1.24], "N35": [4.85, 4.76, 4.13], "N39": [4.11, 2.38, 3.91], "N40": [4.18, 4.19, 9.15], "O47": [8.7, 4.71, 9.8], "O56": [8.12, 4.01, 1.45], "O57": [3.7, 3.22, 6.46], "O58": [5.15, 5.42, 1.82], "O61": [8.31, 1.81, 2.66], "O64": [6.05, 3.21, 2.25], "O65": [7.74, 4.99, 3.78], "Si81": [8.8, 5.81, 0.36], "Si83": [6.56, 4.56, 1.25], "Si90": [8.94, 4.49, 2.75], "Si96": [4.4, 6.12, 3.07], "Si98": [6.56, 4.98, 4.87], "Si108": [4.52, 3.46, 2.69], "Ni110": [6.73, 1.34, 1.94]}}, {"charge": "−1", "unpaired_electrons": 3, "carriers": "on or beside the defect", "lowest_of_the_charges_tried_at_fermi_levels": "above 0.89 eV and below 2.73 eV", "formation_energy_in_r2scan_ev": 7.29, "correction_included_in_hse06_ev": 0.18, "bonds_of_the_added_Ni": "N at 1.85, O at 1.89, N at 1.92, O at 2.06 Å", "atoms_with_most_spin": [{"atom": "Ni110", "spin": 1.76}, {"atom": "N1", "spin": 0.85, "from_the_added_atom_angstrom": 1.9, "bonds": "Si at 1.72, Si at 1.85, Ni at 1.85 Å"}], "unpaired_electrons_tried_in_either_method": [1, 3], "starts": {"HSE06": 2, "r²SCAN": 20}, "largest_force_ev_per_angstrom": 0.033, "relaxed_positions_of_atoms_that_moved_over_0.15_angstrom": {"N1": [5.92, 0.71, 3.42], "N10": [6.7, 6.51, 5.74], "N18": [7.14, 6.12, 0.71], "N21": [6.21, 3.71, 10.5], "N25": [10.14, 0.99, 4.61], "N26": [3.6, 3.33, 1.23], "N35": [4.86, 4.78, 4.13], "N39": [4.11, 2.4, 3.9], "N40": [4.2, 4.18, 9.14], "O47": [8.7, 4.71, 9.77], "O56": [8.15, 4.01, 1.4], "O58": [5.12, 5.42, 1.8], "O60": [8.75, 10.3, 2.96], "O61": [8.32, 1.98, 2.9], "O64": [6.08, 3.25, 2.26], "O65": [7.76, 4.96, 3.77], "Si81": [8.8, 5.77, 0.38], "Si83": [6.56, 4.55, 1.25], "Si90": [8.95, 4.41, 2.75], "Si96": [4.41, 6.13, 3.06], "Si98": [6.57, 4.98, 4.86], "Si100": [9.45, 0.88, 3.01], "Si108": [4.54, 3.46, 2.68], "Ni110": [6.82, 1.35, 1.94]}}, {"charge": "−2", "unpaired_electrons": 2, "carriers": "on or beside the defect", "lowest_of_the_charges_tried_at_fermi_levels": "above 2.73 eV", "formation_energy_in_r2scan_ev": 9.53, "correction_included_in_hse06_ev": 0.86, "bonds_of_the_added_Ni": "N at 1.88, O at 1.92, N at 1.93, O at 2.10 Å", "atoms_with_most_spin": [{"atom": "Ni110", "spin": 1.71}, {"atom": "N1", "spin": 0.1, "from_the_added_atom_angstrom": 1.9, "bonds": "Si at 1.63, Si at 1.76, Ni at 1.88 Å"}], "unpaired_electrons_tried_in_either_method": [0, 2], "starts": {"HSE06": 1, "r²SCAN": 19}, "largest_force_ev_per_angstrom": 0.025, "relaxed_positions_of_atoms_that_moved_over_0.15_angstrom": {"N1": [5.91, 0.78, 3.46], "N10": [6.71, 6.5, 5.73], "N18": [7.13, 6.13, 0.71], "N21": [6.2, 3.72, 10.49], "N22": [10.2, 3.65, 3.55], "N25": [10.14, 1.0, 4.61], "N26": [3.61, 3.33, 1.21], "N35": [4.87, 4.8, 4.14], "N39": [4.01, 2.44, 3.9], "N40": [4.19, 4.18, 9.14], "O47": [8.7, 4.7, 9.76], "O55": [9.17, 7.81, 3.26], "O56": [8.14, 4.04, 1.37], "O57": [3.72, 3.23, 6.45], "O58": [5.11, 5.46, 1.79], "O60": [8.75, 10.32, 2.97], "O61": [8.36, 2.04, 2.87], "O64": [6.07, 3.29, 2.27], "O65": [7.77, 4.94, 3.78], "Si81": [8.79, 5.75, 0.39], "Si85": [6.25, 10.83, 4.86], "Si90": [8.94, 4.36, 2.74], "Si96": [4.41, 6.14, 3.07], "Si98": [6.57, 4.97, 4.86], "Si100": [9.45, 0.9, 3.01], "Si108": [4.52, 3.45, 2.68], "Ni110": [6.83, 1.36, 1.93]}}]}